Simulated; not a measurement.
{"material": "amorphous Ge₃₅Te₃₄S₃₁", "family": "selector and phase-change alloys", "design": {"base": "Ge", "second": "Te", "second_percent": 34, "third": "S", "third_percent": 31, "fourth": null, "fourth_percent": 0}, "nominal_atomic_percent": {"Ge": 35.0, "S": 31.0, "Te": 34.0}, "method": "One cell of this glass, which learned potentials quenched from the melt and DFT then relaxed. One cell's values scatter about the glass's. The melts were cooled under a load, which was chosen to bring six trial glasses near their measured densities. So fast a quench leaves more disorder than a real glass has, and the composition may really crystallise or unmix. VASP then calculated the cells in r²SCAN+rVV10 at one k-point, without spin. A learned potential proposes how the ions follow a strain or a field, and directions in which it slides are pinned. That can leave one cell's modulus a fifth too high. The moduli are Voigt's averages, an upper bound. Neighbours are counted within 0.4 Å of the sum of their covalent radii but not across four-membered rings, and their means are over the atoms. The mean bond length averages each kind of bond's median. The formation energy is from the elements' crystals and molecules, with no correction. The electrons' responses are plain r²SCAN's. The spectrum is of independent electrons on a finer mesh, with the empty bands raised by HSE06's shift. Tauc's line is fitted where α is 100,000 to 400,000 per cm. The index is at 1550 nm, from that spectrum alone. The index leaves out the defects' absorption, below the Tauc gap or under 0.25 eV in r²SCAN. A nearly gapless cell's index can be a fifth from the others'.", "check_against_measurements": {"summary": "Against measurements on chalcogenide films and glasses, this method's mean error, and its root-mean-square error in a change, were: density 3% low and 4% (32 cases, and 1 with no value); Young's modulus 14% low and 20% (32 cases); index 7% high and 11% (18 cases); dielectric constant κ 4% high and 24% (8 cases, and 2 with no value); Tauc gap 22% low and 29% (27 cases). Over amorphous materials of all sorts, they were 1% high and 2% for 50 bond lengths, and 1% high and 13% for 53 coordination numbers. Between like materials the Tauc gap did no better than predicting no change. There were too few cases to judge dielectric constant κ. No formation energy or thermal conductivity was compared.", "properties": {"density": {"bar": "met", "least_change_taken_as_resolved": "10%"}, "Young's modulus": {"bar": "missed, with an error in a change of 20%, against a bar of 13% and 44% for predicting no change", "least_change_taken_as_resolved": "22%"}, "refractive index": {"bar": "missed, with an error in a change of 11%, against a bar of 3.5% and 22% for predicting no change", "least_change_taken_as_resolved": "13%"}, "mean bond length": {"bar": "missed, with an error in a change of 2.7% among films, against a bar of 2% and 22% for predicting no change", "least_change_taken_as_resolved": "4%"}, "mean coordination number": {"bar": "missed, with an error in a change of 13% (15% among films), against a bar of 10% and 69% for predicting no change", "least_change_taken_as_resolved": "17%"}}, "failed": {"Tauc gap, between like materials": "an error in a change of 29%, against a bar of 9% and 24% for predicting no change"}}, "atoms_in_the_cell": {"Ge": 35, "S": 31, "Te": 34}, "density_g_per_cm3": 4.36, "youngs_modulus_gpa": 24.383, "mean_coordination": 2.74, "mean_bond_length_angstrom": 2.466, "formation_energy_ev_per_atom": -0.084, "static_dielectric_constant": 17.102, "refractive_index": 3.334, "bulk_modulus_gpa": 16.802, "shear_modulus_gpa": 9.69, "electronic_dielectric_constant": 10.011, "hse06_gap_between_levels_at_gamma_ev": 1.079, "failures": [], "structure_from_the_learned_potential": {"cubic_cell_side_angstrom": 14.304, "positions_angstrom": {"Ge": [[1.304, 1.422, 13.657], [1.159, 12.647, 9.972], [0.727, 0.414, 2.637], [7.824, 3.606, 13.85], [14.082, 6.121, 5.634], [8.524, 0.326, 2.401], [7.588, 7.567, 8.023], [5.087, 5.745, 5.091], [12.845, 1.342, 5.56], [6.497, 2.671, 4.384], [10.21, 11.184, 1.189], [6.373, 9.192, 4.624], [13.105, 0.654, 8.766], [0.278, 7.252, 2.104], [13.681, 3.399, 10.986], [9.297, 4.302, 3.833], [1.467, 8.467, 7.278], [3.385, 7.678, 4.185], [14.252, 6.489, 9.576], [8.94, 7.925, 12.54], [13.178, 10.461, 11.553], [11.414, 5.818, 11.987], [8.435, 0.037, 9.197], [1.353, 3.878, 1.87], [14.074, 8.56, 5.443], [7.354, 11.177, 7.369], [5.567, 6.231, 11.693], [12.952, 4.75, 3.919], [13.995, 9.836, 13.96], [6.118, 0.38, 1.648], [8.466, 3.845, 10.369], [9.973, 12.146, 12.168], [4.04, 11.465, 8.563], [3.161, 12.809, 0.719], [10.243, 7.789, 5.157]], "S": [[0.228, 7.681, 14.141], [2.877, 11.254, 10.444], [14.039, 12.588, 11.69], [6.226, 8.141, 10.766], [10.691, 6.92, 13.745], [9.756, 5.725, 10.382], [1.091, 4.732, 10.445], [8.593, 1.72, 4.241], [13.459, 4.21, 1.789], [5.909, 7.694, 6.284], [3.108, 0.132, 13.462], [0.224, 1.404, 11.675], [5.39, 12.628, 0.996], [1.688, 2.312, 3.403], [2.344, 13.186, 2.761], [14.058, 0.566, 0.64], [6.067, 10.775, 9.136], [12.84, 7.304, 11.133], [4.944, 8.975, 2.958], [6.222, 11.294, 5.435], [8.963, 2.649, 12.143], [10.916, 12.826, 14.112], [8.812, 9.521, 7.453], [10.91, 10.142, 12.039], [11.527, 0.404, 7.058], [8.285, 13.212, 7.23], [1.946, 3.498, 14.042], [1.408, 8.208, 9.502], [12.471, 4.017, 12.752], [11.691, 3.193, 4.908], [12.365, 2.856, 9.336]], "Te": [[6.283, 0.008, 10.591], [2.141, 5.918, 6.658], [7.427, 11.922, 12.536], [2.824, 6.047, 1.978], [4.408, 14.14, 8.176], [14.267, 11.884, 7.756], [5.637, 2.227, 14.16], [5.929, 3.711, 6.682], [2.43, 0.717, 9.975], [5.862, 4.199, 10.187], [0.684, 1.926, 6.994], [7.058, 6.149, 13.833], [3.217, 10.212, 6.416], [12.513, 10.131, 9.009], [9.183, 12.321, 3.334], [3.182, 6.931, 12.431], [11.84, 9.833, 5.732], [10.293, 1.13, 0.666], [9.205, 5.918, 6.576], [9.89, 3.835, 1.15], [13.049, 13.704, 3.896], [10.66, 13.989, 10.53], [6.7, 4.896, 2.993], [8.998, 2.426, 8.244], [8.087, 9.897, 0.161], [4.778, 9.22, 12.531], [4.865, 0.789, 3.855], [2.334, 10.423, 0.098], [12.525, 6.033, 7.704], [1.188, 9.55, 3.487], [11.25, 6.531, 3.076], [12.556, 10.252, 1.914], [8.569, 8.678, 3.389], [2.031, 13.983, 6.149]]}}, "structure_relaxed_by_dft": {"cubic_cell_side_angstrom": 14.42, "positions_angstrom": {"Ge": [[1.258, 1.488, 13.752], [1.217, 12.754, 10.025], [0.65, 0.481, 2.606], [8.009, 3.665, 13.84], [14.277, 6.195, 5.627], [8.493, 0.278, 2.323], [7.522, 7.606, 8.208], [5.127, 5.823, 4.933], [13.041, 1.282, 5.654], [6.514, 2.743, 4.109], [10.359, 11.245, 1.277], [6.512, 9.178, 4.757], [13.183, 0.58, 8.888], [0.24, 7.404, 2.162], [13.737, 3.419, 11.019], [9.385, 4.547, 4.512], [1.586, 8.481, 7.342], [3.417, 7.832, 4.282], [14.225, 6.549, 9.589], [9.122, 8.015, 12.588], [13.544, 10.387, 11.581], [11.503, 5.837, 12.07], [8.499, 0.021, 9.368], [1.262, 3.954, 1.905], [14.334, 8.698, 5.489], [7.485, 11.211, 7.533], [5.632, 6.221, 11.703], [13.04, 4.754, 3.989], [13.999, 10.008, 14.175], [6.153, 0.405, 1.395], [8.613, 3.857, 10.386], [10.185, 12.111, 12.261], [4.161, 11.553, 8.716], [3.118, 12.957, 0.615], [10.336, 7.897, 5.882]], "S": [[0.298, 7.875, 14.327], [2.929, 11.345, 10.553], [14.178, 12.67, 11.708], [6.179, 8.195, 10.801], [10.814, 6.958, 13.838], [9.937, 5.718, 10.392], [0.987, 4.797, 10.426], [8.432, 1.516, 4.246], [13.523, 4.462, 1.791], [5.902, 7.708, 6.387], [3.054, 0.192, 13.518], [0.242, 1.454, 11.729], [5.362, 12.772, 0.782], [1.386, 2.412, 3.525], [2.331, 13.418, 2.662], [14.089, 0.685, 0.62], [6.19, 10.863, 9.318], [12.859, 7.369, 11.163], [5.086, 9.009, 3.072], [6.351, 11.29, 5.601], [9.134, 2.652, 12.155], [11.112, 12.781, 14.227], [8.93, 9.511, 7.7], [11.138, 10.192, 11.763], [11.671, 0.335, 7.095], [8.394, 13.254, 7.413], [1.969, 3.531, 14.237], [1.199, 8.327, 9.529], [12.599, 4.058, 12.831], [11.864, 3.064, 4.889], [12.403, 2.836, 9.405]], "Te": [[6.321, 14.379, 10.752], [2.211, 5.935, 6.761], [7.644, 11.857, 12.753], [2.743, 6.087, 2.12], [4.518, 14.235, 8.34], [0.135, 12.184, 7.703], [5.775, 2.372, 14.097], [5.458, 3.569, 6.331], [2.454, 0.737, 10.073], [6.051, 4.306, 10.06], [0.759, 1.855, 7.115], [7.195, 6.195, 13.816], [3.308, 10.31, 6.58], [12.321, 10.574, 8.576], [9.028, 12.352, 3.258], [3.251, 6.902, 12.476], [12.285, 10.301, 5.781], [10.352, 1.144, 0.693], [8.982, 5.635, 6.968], [9.821, 3.772, 1.262], [13.25, 13.762, 3.97], [10.708, 14.128, 10.744], [7.047, 5.166, 3.105], [8.965, 2.368, 8.271], [8.321, 9.832, 0.206], [4.858, 9.18, 12.684], [4.668, 1.161, 3.35], [2.274, 10.564, 0.104], [12.592, 6.052, 7.634], [1.252, 9.684, 3.444], [11.128, 6.479, 3.503], [12.628, 10.274, 2.177], [8.816, 8.78, 3.74], [2.219, 14.087, 6.235]]}}, "run_times": ["melt and quench on a learned NEP in LAMMPS, and an anneal on PET-MAD-S 1.6, 6 runs (100 atoms): 756 to 800 s each on 4 vCPUs (Intel Xeon).", "r²SCAN+rVV10 relaxation in VASP, 6 runs (100 atoms): 705 to 1,652 s each on 16 vCPUs (AMD EPYC, Intel Xeon).", "r²SCAN response to a field in VASP, 4 runs (100 atoms): 1,517 to 3,431 s each on 16 vCPUs (AMD EPYC, Intel Xeon).", "r²SCAN+rVV10 force constants in VASP, 4 runs (100 atoms): 525 to 954 s each on 16 vCPUs (AMD EPYC, Intel Xeon).", "r²SCAN+rVV10 elastic constants in VASP, 6 runs (100 atoms): 1,012 to 1,820 s each on 16 vCPUs (AMD EPYC, Intel Xeon).", "HSE06 levels in VASP, 4 runs (100 atoms): 171 to 262 s each on 16 vCPUs (AMD EPYC, Intel Xeon).", "r²SCAN optical spectrum in VASP, 4 runs (100 atoms): 517 to 799 s each on 16 vCPUs (AMD EPYC, Intel Xeon)."]}